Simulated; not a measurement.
{"fragment": "RuH2(PF3)4", "formula": "RuP4H2F12", "covered_by": "CO*, 9 in the cell, or 5.7 a nm²", "face": "Ru(0001)", "about": "Part of a network of reactions for the thermal atomic layer deposition of Ru on itself. The slab was cut from the crystal at rev-vdW-DF2's lattice (a = 2.711, c = 4.276 Å), and is 6.4 Å thick, with its lowest 50% of atoms held. In rev-vdW-DF2's tests of this slab with Cl, CO and an adatom, a finer k-mesh than the energies' moved an energy of adsorption by up to 0.01 eV (0.5%), a wider cell (where the site was the same) by 0.01 eV (0.6%), and more held layers by 0.07 eV (3.3%), where the percentages are of those energies' mean size.", "method": "Plane-wave PAW DFT in our DFT code. rev-vdW-DF2 made the structures and vibrations, from starts that learned potentials proposed, and r²SCAN+rVV10, optB88-vdW and RPBE are single points on those structures. optB88-vdW is close kin to rev-vdW-DF2, so their agreement shows little. RPBE has no dispersion, so it binds large fragments too weakly, to the slab and to each other. A star marks what is adsorbed. Energies are electronic, with no zero-point energy unless they say so. PET-MAD ran with D3 dispersion. The slab is Ru100, with its lowest 50 atoms held, in a cell of 1.59 nm² by 27.5 Å, with a dipole correction. Its k-mesh is 2×2 shifted for structures and 3×3 shifted for energies, which are extrapolated from a Gaussian smearing of 0.2 eV. Each energy had a search for lower electronic states. rev-vdW-DF2's also tested for a magnet, and the other methods have spin only where it found one. In a bond or a structure the slab's atoms are marked (s) and the layer's (l), and z is from the slab's highest atom under the layer alone. Atoms count as bonded within 1.22 times the sum of their covalent radii plus 0.1 Å, and hollows of different stacking aren't told apart. Wavenumbers are with the slab held still, so by the reduced mass the stretch of a bond to one of its atoms is too low, by up to about half where that atom is much the lighter. The layer is held still too, so the stretch of a heavy atom's bond to one of its light atoms can be several times too low. The layer's copies are spectators, and whatever the equation names is added to them. Every structure has that same count, which stay whole on the slab but are arranged anew, and its energy is taken against the layer alone, as its own search arranged it, which needn't be the lowest way. What is added can squeeze the spectators into the rest of a small cell, which can cost more than on a wide face at this coverage. Only a metal atom that is added, bare or in a complex, may bond to spectators, and not if one of its ligands is their like. Any other bond to one counts as another species, and so as another step. Whether such a layer would form, or last at a process's temperature, isn't tested here.", "the_layer_alone_in_rev-vdW-DF2": {"copies_by_their_bonds": {"C to 1 Ru": 8, "C to 3 Ru": 1}}, "known_errors": ["Against 9 binding energies of H, O and small molecules on Ru, Rh and Ir, derived from measurements, the mean absolute error was 0.33 eV (29% of the mean size) in rev-vdW-DF2, 0.49 (43%) in r²SCAN+rVV10, 0.33 (29%) in optB88-vdW and 0.29 (25%) in RPBE. In rev-vdW-DF2, all of them were too strong. RPBE's error is mostly that of NH₃ and two alkanes, which it binds too weakly or not at all. In rev-vdW-DF2, 7 differences between them of over 0.2 eV (0.61 on average) were 25% off, and 100% had the right sign. So rev-vdW-DF2 missed our pass mark (0.2 eV and 25%, with differences under 50% off and 85% right in sign). Trends between faces are barely tested. No measured case had a halogen, a precursor or a large ligand, or was on Mo or a compound.", "In all 26 whole reactions that were checked against tabulated enthalpies (of metal halides, carbonyls and RuO₄), all four methods put the way from the gaseous precursor to the film too far uphill, by a mean 1.6 to 1.9 eV a molecule (47% to 57% of the mean size). Their spread doesn't show this error, and how it's shared among the steps is unknown.", "That check is of clean faces. Among spectators only two values were checked, water's binding among O on Ru and CO's barrier to burning among O on Rh (with 0.44 of a layer, against the measured 0.5), and the mean absolute error was 0.18 eV (20% of the mean size) in rev-vdW-DF2, 0.33 (37%) in r²SCAN+rVV10, 0.18 (21%) in optB88-vdW and 0.27 (30%) in RPBE. These are too few for a pass.", "A lower arrangement may exist. A fragment that is no step's reactant has seldom had such a start.", "Of 161 random states and tops on covered faces, a search twice as long from another seed found one lower by over 0.1 eV for 29 (18%), by 1.12 eV at most, and only a higher one for 25. It found one for 1 of the 2 that had none.", "In 14 random cases with no spin in the narrower cells, VASP's r²SCAN+rVV10 gave the saddles' heights over their two ends within 0.008 eV of this program's on average (1.0% of their mean size), and 0.04 eV at worst."], "search": "The learned potential PET-MAD relaxed 56 starts, and then 48 changes to the lowest. The starts brought the free molecule down onto the layer or into a hole in it, or took its poses from the clean face, so a lower form may lie behind a barrier. One more had DFT's state on the clean face, held while the spectators settled. Some were set aside, as it broke up (8 starts). Another learned potential relaxed the lowest again. DFT relaxed 6 of the proposed structures.", "reaction": "RuH2(PF3)4(g) → RuH2(PF3)4*", "its_energy_eV": {"covered": {"rev-vdW-DF2": -1.8, "r²SCAN+rVV10": -2.55, "optB88-vdW": -1.78, "RPBE": 1.91, "range": "4.46 eV, 222% of their mean size (0.77 eV without RPBE)", "signs": "differ, but only by RPBE's"}}, "entrance": "PET-MAD pressed the molecule through the layer onto the slab and lifted it off in several ways, and DFT relaxed only the highest point of the lowest one or two, with the height of its centre held and springs that keep its bonds from stretching far, which can raise it. A point whose layer then moved by over 0.8 Å is passed over, so the easiest way in may be lower. It lay 4.3 Å from the slab, and at -0.25 eV against the free molecule in rev-vdW-DF2. So no clear barrier over the gas was seen, but the potential may hide one further in.", "in_rev-vdW-DF2": {"bonded": "Ru to 3 Ru; P to 2 Ru; F to 1 Ru; H to 3 Ru; H to 1 Ru", "bonds_to_the_slab_Å": {"Ru1–Ru(s)": [2.83, 2.89, 3.13], "P11–Ru(s)": [2.28, 2.96], "F12–Ru(s)": [2.21], "H18–Ru(s)": [1.92, 1.92, 1.94], "H19–Ru(s)": [1.8]}, "own_bonds_Å": {"Ru1–P3": 2.24, "F2–P3": 1.57, "P3–F4": 1.56, "P3–F5": 1.56, "Ru1–P7": 2.26, "F6–P7": 1.59, "P7–F8": 1.6, "P7–F9": 1.59, "Ru1–P11": 2.54, "F10–P11": 1.61, "P11–F12": 1.74, "P11–F13": 1.62, "Ru1–P15": 2.28, "F14–P15": 1.56, "P15–F16": 1.57, "P15–F17": 1.56, "Ru1–H18": 1.95, "Ru1–H19": 1.82}, "bader_charge_e": -0.54, "bader_charges_e": {"Ru1": 0.15, "F2": -0.78, "P3": 2.49, "F4": -0.78, "F5": -0.78, "F6": -0.81, "P7": 2.29, "F8": -0.8, "F9": -0.78, "F10": -0.79, "P11": 1.95, "F12": -0.75, "F13": -0.78, "F14": -0.78, "P15": 2.46, "F16": -0.79, "F17": -0.78}, "work_function_eV": {"the_layer_alone": 6.2, "with_it": 5.95}, "wavenumbers_cm-1": "31 39 42 51 59 62 70 83 87 90 111 121 123 146 168 177 190 192 197 202 206 217 219 222 264 271 302 319 340 348 359 366 375 383 387 397 452 479 483 498 522 721 731 746 764 788 822 824 846 862 869 884 894 911 1020 1044 1320", "to_the_nearest_spectators_Å": ["F8–O(l) 2.73", "F14–O(l) 2.87", "F12–C(l) 2.91"], "structure_Å": "Ru1 0.00 0.00 2.47; F2 -1.03 -0.44 5.58; P3 -1.37 -0.74 4.08; F4 -1.71 -2.25 4.20; F5 -2.82 -0.16 4.03; F6 0.69 3.23 2.61; P7 -0.49 2.18 2.80; F8 -1.68 3.16 2.38; F9 -0.69 2.44 4.35; F10 -0.04 -3.38 2.40; P11 1.11 -2.27 2.22; F12 2.32 -3.51 2.05; F13 1.58 -2.31 3.77; F14 2.22 1.85 4.18; P15 1.79 0.38 3.83; F16 3.19 -0.15 3.36; F17 1.76 -0.17 5.29; H18 1.23 0.46 1.03; H19 -1.52 -0.56 1.65; Ru(s) -1.47 -1.12 -0.06; Ru(s) 1.26 -1.25 0.18; Ru(s) -0.13 1.22 -0.09; Ru(s) -0.16 -3.53 -0.13; Ru(s) 2.58 -3.54 -0.14; Ru(s) 2.62 1.18 -0.11; O(l) -4.16 2.04 2.56; O(l) 4.38 3.32 3.00; C(l) 3.93 -5.93 1.85"}, "notes": ["So that value says nothing of the layer's effect, and isn't given."], "doubts": ["Some of these results are doubtful; see the notes after them."], "notes_on_the_results": {"doubts": ["On PET-MAD 8 of 56 starts of RuH2(PF3)4* broke up, so it may split where it reaches the slab, as most of those starts put it in a ready hole in the layer. Its state is only the lowest that stayed whole."]}, "run_times": ["a search for a fragment's layers with the learned potential PET-MAD (162 atoms): 6,387 s on 16 vCPUs (Intel Xeon).", "anneals by molecular dynamics, and relaxations with a learned potential, and not DFT (118 atoms): 121 s on one shared H100.", "relaxations with a learned potential, and not DFT, 2 runs (118 to 137 atoms): 3 to 4 s each on one shared H100.", "rev-vdW-DF2 relaxation of a slab in our DFT code, 10 runs (118 to 137 atoms): 277 to 1,909 s each on 16 vCPUs (AMD EPYC, Intel Xeon).", "rev-vdW-DF2 single point on a slab in our DFT code, with a search for lower electronic states, 4 runs (118 atoms): 59 to 1,641 s each on 16 vCPUs (AMD EPYC, Intel Xeon).", "a search for a fragment's poses with the learned potential PET-MAD (119 atoms): 2,589 s on 16 vCPUs (AMD EPYC).", "a search for a fragment's poses among spectators with the learned potential PET-MAD (137 atoms): 1,869 s on 16 vCPUs (AMD EPYC).", "a search for spectators' places around a held fragment with the learned potential PET-MAD (137 atoms): 237 s on 16 vCPUs (AMD EPYC).", "r²SCAN+rVV10 single point on a slab in our DFT code, with a search for lower electronic states, 4 runs (118 to 137 atoms): 588 to 936 s each on 16 vCPUs (AMD EPYC, Intel Xeon).", "optB88-vdW single point on a slab in our DFT code, with a search for lower electronic states, 4 runs (118 to 137 atoms): 156 to 542 s each on 16 vCPUs (AMD EPYC, Intel Xeon).", "RPBE single point on a slab in our DFT code, with a search for lower electronic states, 4 runs (118 to 137 atoms): 111 to 321 s each on 16 vCPUs (AMD EPYC, Intel Xeon).", "a run of our DFT code that needed more memory, 4 runs (118 to 137 atoms): 286 to 786 s each on 16 vCPUs (AMD EPYC, Intel Xeon).", "rev-vdW-DF2 single point on a slab in our DFT code, with a search for lower electronic states, 4 runs (118 to 137 atoms): 920 to 1,990 s each on 32 vCPUs (Intel Xeon).", "rev-vdW-DF2 force constants of an adsorbate by finite differences in our DFT code, 4 runs (137 atoms): 1,125 to 4,097 s each on 16 vCPUs (AMD EPYC, Intel Xeon).", "rev-vdW-DF2 relaxation with a molecule's height held in our DFT code, with the learned potential PET-MAD choosing the steps (137 atoms): 1,196 s on 16 vCPUs (Intel Xeon)."]}